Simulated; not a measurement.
{"formula": "Ca5Rh12Ga7", "space_group": "R-3m", "property": "optical response and colour of a metal", "method": {"name": "r²SCAN", "program": "dft", "known_error": "In our tests on 21 metals, its reflectance near 633 nm missed the measured one by 4 percentage points in the median, but by 19 to 28 in copper, TiN and AuAl₂, and in an earlier test by 38 in VN."}, "notes": ["The spectrum is that of independent particles, without local fields or spin–orbit coupling. The free electrons' damping isn't calculated, but taken as 0.1 eV. The transitions between bands are smeared by 0.1 eV, and their lifetimes, which would smooth peaks and dips, are left out.", "A reflectance is a flat surface's at normal incidence, and the colour is that of its mirror reflection in daylight. They and ε are means over polarisations. The film is free-standing and has that mean ε, and the sunlight is AM1.5G. The sphere is far smaller than the wavelength, and a value for a range is a mean over photon energy. The dip is the lowest clear local minimum from 390 to 750 nm, and its place is only rough.", "The lowest plasmon is taken as the first energy at which ε₁ rises through zero with an ε₂ under 2, or under 5 if that zero is sharp. The strongest peak of energy loss can lie far higher. Over 8 eV ε₁ often grazes zero, so the plasmon can be many eV wide, and another zero could have counted. Its energy hasn't been tested against measurement."], "structure": {"cell": {"a": 5.57, "c": 46.109}, "sites": [["Ca", "3a", 0, 0, 0], ["Ca", "6c", 0, 0, 0.0768], ["Ca", "6c", 0, 0, 0.151], ["Rh", "18h", 0.1647, 0.8353, 0.2092], ["Rh", "18h", 0.1658, 0.8342, 0.3747], ["Ga", "3b", 0, 0, 0.5], ["Ga", "6c", 0, 0, 0.2505], ["Ga", "6c", 0, 0, 0.3332], ["Ga", "6c", 0, 0, 0.4169]], "relaxed_in": "r²SCAN", "starting_structure": "a guess, made by putting other elements into another crystal's structure, and relaxing or resizing it with learned potentials"}, "values": {"unscreened_plasma_energy_of_free_electrons_eV": 3.18, "least_unscreened_plasma_energy_over_polarisations_eV": 2.77, "polarisation_of_plasmon_and_onset": "along c", "lowest_plasmon_eV": 11.56, "interband_onset_eV": null, "reflectance_percent": {"450 nm": 57, "550 nm": 64, "633 nm": 61, "650 nm": 61}, "permittivity_at_633_nm": {"ε1": -8.7, "ε2": 17}, "dip_in_reflectance": {"wavelength_nm": 630, "reflectance_percent": 61}, "interband_ε2": {"0.5 eV": 74, "0.75 eV": 58, "1 eV": 49, "1.25 eV": 35, "1.5 eV": 28, "2 eV": 17, "3 eV": 6.8, "5 eV": 5.8}, "plasmonic_quality_−ε1/ε2_at_633_nm": 0.52, "colour_CIELAB": {"L*": 84, "a*": -5, "b*": 5, "C*": 7}, "sunlight_absorbed_by_an_opaque_piece_percent": 35, "daylight_through_a_10_nm_film_percent": 27, "width_of_hyperbolic_range_eV": 0.0, "absorption_of_a_small_sphere_in_water_um2_per_um3": {"400 to 700 nm": 23, "700 to 1350 nm": 4.6}, "mean_interband_ε2_from_800_to_2500_nm": 46}, "ground_state": {"method": "r²SCAN", "program": "dft", "energy_above_hull_meV_per_atom": 0, "magnetic_order": "none"}, "notes_on_the_results": {"notes": ["The free electrons' plasma energy is 3.18 eV (2.8 across c and 3.9 along c). The plasmon is given for light polarised along c, where the crystal conducts best. That polarisation's ε₁ first rises through zero at 7.82 eV, but with an ε₂ of 3.1 that is too damped to count as a plasmon. With such a loss a zero counts only if its width is under a fifth of its energy, and this one's width is 3.63 eV. The lowest zero that is sharp, or has little loss, is the plasmon at 11.56 eV.", "For light polarised along c, the ε₂ of the transitions between bands is already over 1 at 0.3 eV, the lowest energy that is looked at, so no onset is given. A clear window, in which it stays under 1 just above the plasmon, is looked for only where the plasmon lies under 5 eV.", "At 633 nm, by axis, ε is −2.3 + 16i across c and −22 + 19i along c. Depending on the polarisation, it reflects 53% across c and 78% along c, a contrast of 25 points.", "The absorption of a small sphere of it in water has no strong, clear peak between 0.5 and 5 eV, but rises to 72 μm² per μm³ by 5 eV. The sphere's plasmon needs ε₁ near −3.5 and a small ε₂.", "From 3.55 eV to 7.81 eV, ε₁ is negative for one polarisation and positive for another, and that is the widest of several such stretches. But to count as hyperbolic it has to be larger in size than ε₂ in both, and no such range is 0.05 eV wide. Within that stretch it comes nearest at 6.68 eV, where ε is 1.1 + 4.2i across c and −1.1 + 3.9i along c."]}, "run_times": {"this_property": ["r²SCAN single point with independent-particle optics (24 atoms, 169 k-points, 381 bands, k·p interpolation between the k-points): 73 s on 16 vCPUs (Intel Xeon)."]}}